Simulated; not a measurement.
{"formula": "Cu2Pt(NH3)2(CN)6", "space_group": "P-3m1", "property": "effective masses", "method": {"name": "r²SCAN+rVV10 without spin–orbit coupling or phonons, as the bare bands' conductivity masses, averaged over each edge's carriers at 300 K", "program": "The DFT code and BoltzTraP2 26.3.1"}, "notes": ["A carrier's mass is the harmonic mean over directions.", "The distance to the next band is the least at one k-point, among the states within 0.1 eV of the edge.", "Spin–orbit coupling on its heavy atoms can change the masses markedly.", "Coordinates of k are in the reciprocal axes of the conventional cell.", "The remaining notes are on the crystal's structure and ground state.", "The gap in r²SCAN+rVV10 is typically 20 to 30% too narrow, by our tests."], "caution": "Some of these results are doubtful; see the notes after them.", "values": {"electron_mass_mₑ": 6.8, "electron_masses_by_direction_mₑ": {"in the ab plane": 6.8, "along c": 6.9}, "electron_density_of_states_mass_mₑ": 10, "effective_density_of_conduction_states_at_300_K_per_cm3": 8.4e+20, "conduction_bottom_at": "L", "distance_to_the_next_conduction_band_eV": 0.0, "hole_mass_mₑ": 8.3, "hole_masses_by_direction_mₑ": {"in the ab plane": 42, "along c": 3.2}, "hole_density_of_states_mass_mₑ": 18, "effective_density_of_valence_states_at_300_K_per_cm3": 1.8e+21, "valence_top_at": "A", "distance_to_the_next_valence_band_eV": 0.0}, "structure": {"cell": {"a": 7.713, "c": 5.727}, "sites": [["Cu", "2d", "1/3", "2/3", 0.4195], ["Pt", "1a", 0, 0, 0], ["C", "6i", 0.1242, 0.8758, 0.1979], ["N", "2d", "1/3", "2/3", 0.7777], ["N", "6i", 0.1992, 0.8008, 0.2988], ["H", "6i", 0.4035, 0.5965, 0.8458]], "relaxed_in": "r²SCAN+rVV10", "starting_structure": "a calculated one from the Materials Cloud three-dimensional crystals database, as copied in the data set Massive Atomic Diversity"}, "ground_state": {"method": "r²SCAN+rVV10", "program": "dft", "energy_above_hull_meV_per_atom": 263, "magnetic_order": "none"}, "notes_on_the_results": {"notes": ["HSE06 puts the conduction bottom near k = (0.42, 0, 0.49), so the electrons' masses may differ from these.", "HSE06 puts the valence top near k = (0.42, 0, 0.49), so the holes' masses may differ from these.", "The remaining notes are on the crystal's structure and ground state.", "The crystal's relaxation moved far from the starting structure."], "on_the_method": {"known_error": "We have no test on bands as narrow as its electrons' and holes', whose masses depend strongly on the functional, and whose real carriers often hop as small polarons."}}, "run_times": {"this_property": ["r²SCAN+rVV10 single point with band energies, 5 runs (23 atoms, 36 k-points): from 6 s (bands at 35 k-points) to 22 s (bands at 320 k-points) on 16 vCPUs, summing to 60 s.", "r²SCAN+rVV10 single point with band energies (23 atoms, 36 k-points, bands at 1 k-point): 10 s on 4 vCPUs (AMD EPYC).", "BoltzTraP2, band interpolation and Boltzmann transport (23 atoms, 8 bands, 191 irreducible k-points): 7 s on 4 vCPUs (AMD EPYC).", "Together these used 17 vCPU-minutes."]}}